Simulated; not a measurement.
{"formula": "InN", "space_group": "P6_3mc", "property": "the elastic constants, and the bulk, shear and Young's moduli", "method": {"name": "small strains, starting from the crystal as relaxed in AM05", "program": "VASP 6.6.1", "run_in": "AM05", "as_run": ["VASP strained the relaxed crystal, in AM05."], "in_general": "The cell is strained slightly along each independent direction, its atoms are relaxed, and the elastic constants are read from the stresses, in the ground state's own method and magnetic order. The moduli are Hill's means for a dense polycrystal at 0 K. They say how a perfect crystal gives at first, and nothing of when it yields or breaks. Our DFT code, VASP or ABINIT gives the forces and stresses, and our own scripts fit the constants to them. Outside our DFT code they also relax the atoms, and they correct VASP's stress for its cutoff."}, "notes": ["VASP strained the relaxed crystal, in AM05."], "values": {"bulk_modulus_in_GPa": 133, "shear_modulus_in_GPa": 55, "Young's_modulus_in_GPa": 146}, "structure": {"cell": {"a": 3.538, "c": 5.713}, "sites": [["In", "2b", "1/3", "2/3", 0], ["N", "2b", "1/3", "2/3", 0.379]], "relaxed_in": "AM05", "starting_structure": "a measured one from the Crystallography Open Database"}, "notes_on_the_results": {"notes": ["Elastic constants in GPa (atoms relaxed under strains of about 2%, x along a and y in the plane of a and b): C₁₁ = 215, C₁₂ = 103, C₁₃ = 85.7, C₃₃ = 220, C₄₄ = 49.3.", "A polycrystal, by Hill's mean: bulk modulus 133 GPa, shear modulus 55.4 GPa, Young's modulus 146 GPa, Poisson's ratio 0.32."]}, "run_times": {"this_calculation": ["The learned potential PET-OMat, finite-difference Hessian to precondition DFT's relaxation, 4 runs (4 atoms): 10 to 13 s each on 4 vCPUs, summing to 43 s.", "VASP, AM05 relaxation in a fixed cell for the elastic constants, 4 runs (4 atoms, 5,733 k-points): from 95 s (2 steps) to 12 min (3 steps) on 16 vCPUs (AMD EPYC), summing to 25 min.", "Together these used 6.7 vCPU-hours."]}}